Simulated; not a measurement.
{"formula": "Pt5AuZn4", "space_group": "P4/mmm", "property": "orbital make-up of the electronic states", "method": {"name": "r²SCAN, with Löwdin's projections of the states", "program": "our DFT code", "known_error": "In our tests on 61 crystals, our DFT code and VASP agreed within 0.05 eV on a centre and 1 point on a share nine times in ten, but another choice of orbitals often changes a share by 10 to 60% of itself, and typically moves a centre by 0.1 eV, or by 0.3 for an early metal's d and 0.7 for a metal's p."}, "notes": ["Our DFT code projects the states on free atoms' orbitals, made orthogonal by Löwdin's method, and our own script averages over energy, so counts and shares are approximate.", "A shell's centre is the mean energy of the middle 80% of its filled states, over all its element's atoms, and its marks are the means around their 10% and 90% points. Its count includes its share of the bonds, so a formally empty shell has one too.", "In our tests against measurement (in arXiv:1505.05245 and arXiv:2007.11150), r²SCAN put the d states of Zn and Cd 1.6 to 3.2 eV too high.", "Energies are from the Fermi level, and states are counted down to −12 eV, or −17 for Zn 3d. A shell may have gaps between its marks, so its centre is a mean and needn't be a level. Weight in a distant band can pull a mark far out, and the centre too.", "Densities of states are of both spins, and are converged to about 5%, except beside narrow peaks and in dips. Those at the Fermi level are averaged over about 0.1 eV, so beside a steep edge they take in its tail.", "These states are calculated without spin–orbit coupling, which would split Au 5d and Pt 5d."], "caution": "Some of these results are doubtful; see the notes after them.", "values": {"filled_shells": {"Pt 5d": {"electrons_per_atom": 9.3, "centre_eV": -3.18, "lower_mark_eV": -6.0, "upper_mark_eV": -1.3}, "Au 5d": {"electrons_per_atom": 9.7, "centre_eV": -4.12, "lower_mark_eV": -6.0, "upper_mark_eV": -1.5}, "Zn 3d": {"electrons_per_atom": 10.0, "centre_eV": -7.33, "lower_mark_eV": -7.8, "upper_mark_eV": -6.2}}, "states_at_the_fermi_level_per_eV_per_atom": 0.26, "mean_states_per_eV_per_atom_in_ranges_from_the_fermi_level": {"−1.5 to 0 eV": 0.61, "−0.3 to 0 eV": 0.29, "0 to 0.3 eV": 0.24, "0 to 1.5 eV": 0.25}, "shares_at_the_fermi_level_percent": {"Pt 5d": 45, "Au 5d": 7, "Zn 3d": 1, "the rest": 47}, "states_at_the_fermi_level_per_eV_per_atom_of_its_element": {"Pt 5d": 0.23, "Au 5d": 0.18, "Zn 3d": 0.009}}, "structure": {"cell": {"a": 2.868, "c": 17.735}, "sites": [["Pt", "1a", 0, 0, 0], ["Pt", "2g", 0, 0, 0.1938], ["Pt", "2g", 0, 0, 0.3849], ["Au", "1d", 0.5, 0.5, 0.5], ["Zn", "2h", 0.5, 0.5, 0.0972], ["Zn", "2h", 0.5, 0.5, 0.2916]], "relaxed_in": "r²SCAN", "starting_structure": "a calculated one from the Alexandria database"}, "ground_state": {"method": "r²SCAN", "program": "our DFT code", "energy_above_hull_meV_per_atom": 12, "magnetic_order": "none"}, "notes_on_the_results": {"notes": ["Within 1.5 eV of the Fermi level the density of states, per eV and atom and averaged over about 0.1 eV, is highest (1.10) at the lower end of that range. Within 1.5 eV of the Fermi level it is lowest (0.20) at +0.55 eV.", "The rest of the states lies in shells that aren't named, such as most elements' outer s, or in no orbital, as between the atoms. At the Fermi level it is so large that the named shells are a poor description. Most metals' empty p shells aren't projected on, so their neighbours' counts and shares take in part of that weight."]}, "run_times": {"this_property": ["Our DFT code, r²SCAN single point with density of states (10 atoms, 432 k-points, 2,116-point k-mesh for the density of states): 33 s on 16 vCPUs (Intel Xeon)."]}}